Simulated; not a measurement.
{"what": "The least recoil energy that knocks SiCl₃ off a surface, as in sputtering and in the ion step of plasma atomic layer etching", "surface": "Si(111), with one H on each top Si atom, then modified (added HCl: 6 in the cell, or 5.2 per nm²)", "kick": "It's given to the group SiCl₃, led by its Si, along the outward normal. All its atoms get the same velocity, whereas a real collision usually hits one. Of a recoil of the Si alone, only 21% would be the motion of the group as a whole, so its threshold could be quite different.", "series": "Other records change the material, its ending, the modifier, its coverage, the kicked atoms or the angle.", "method": "Born–Oppenheimer molecular dynamics in plane-wave PAW DFT, with r²SCAN in VASP, a cutoff of 400 eV and no dipole correction. It has a shifted 2×2 mesh, Gaussian smearing of 0.08 eV, whose free energy it follows, and the PAW files Cl, H and Si.", "search": "The kicked atoms are given one common velocity, and the rest start still, at 0 K. Velocity Verlet moves them on VASP's forces, with no thermostat and a time step that keeps each move under about 0.1 Å. As bonds stretch, the electrons are solved again from spin-polarised starts, and a lower state is taken. A trial near the threshold then goes back to about where that state became the lower. The energy that it still gains is added to the outward motion of the kicked atoms and their ligands. A trial ends once the leading atom has turned back, or has come clear, with whatever it carries, by 2.5 Å more than the covalent radii's sum and at least 4 Å, or by 0.8 Å less once it's over the whole slab and pulled by under 0.2 eV/Å. One that does neither in 1.6 ps or 700 steps, or that nears the slab's next image, counts as not leaving. One that is clear counts as leaving if it has energy to spare. That is its kinetic energy along the normal, less the binding that remains and the numerical drift of the total energy, of which a hot molecule, or one with atoms that weren't kicked, is charged only its rise's share. The binding comes from the slab and the fragment calculated apart, each neutral and as it stands. Kicks are tried until one that takes it off and one that doesn't lie within 6%. That assumes that a stronger kick never does less, which can fail where the atom runs into others or can take them with it. Where that seemed likely, a weaker kick was tried too.", "limits": "This is one site and one direction, and counts only the first flight. What leaves is taken to be neutral, and the electrons stay in their lowest state that was found. Their total spin is free to change, which a real flight may be too quick for, and would then cost more. There are no vibrations, which would spread the threshold, and no spin–orbit coupling, which would lower it for a heavy open-shell atom. It isn't the ion energy at which sputtering begins, since an ion passes on only part of its energy, and that has to be turned outwards.", "check_against_measurements": "Three thresholds in r²SCAN were checked against electron-beam damage. A threshold's largest part is the energy to free an atom, which was checked by 24 elements' cohesive energies, without zero-point or spin–orbit terms. In r²SCAN those are a mean of 0.36 eV (6%) off, and the differences between elements 0.51 eV (25%), of which 94% have the right sign. The three thresholds meet the marks that were set beforehand, but those differences miss theirs, of 20%, so a comparison between elemental solids is rough. Si's own cohesive energy is 4.67 eV, 0.2% over its sublimation enthalpy at 298 K (CODATA, 1989). Its bonds to other elements weren't checked.", "slab": "Cl₆H₂₄Si₅₄, over 115 Å². The slab was cut from the bulk crystal, with 3 bilayers and an H-capped back. The lowest bilayer and its H are held. The modified layer is the lowest, in r²SCAN+rVV10 in our DFT code, of those that learned potentials proposed after 14,371 trial structures. A plasma leaves a layer that is less ordered, and often thicker. Its lattice is r²SCAN+rVV10's, from our DFT code. Its free atoms were relaxed in r²SCAN in VASP, to a largest force of 0.04 eV/Å.", "threshold_in_r²SCAN": {"eV": 5.79, "between_eV": [5.784, 6.102], "found": "where the spare energy vanishes, by interpolation", "the_Si_leaves_just_above_it_as": "SiCl₃(SiH₂)"}, "the_kicked_atoms": {"about": "In r²SCAN, before the kick. Bonds are judged by distance, up to 1.25 times the covalent radii's sum, but none is counted between a compound's cations, and only one for an H on a non-metal. Bader's charges scatter by about 0.1 e between like atoms, and divide a bond between the host's own atoms unreliably.", "kicked_mass_Da": 134.4, "depth_of_the_Si_under_the_highest_atom_Å": 1.72, "bonds_to_the_rest_Å": {"Si–Si": [2.33]}, "bonds_within_the_group_Å": {"Si–Cl": [2.04, 2.04, 2.05]}, "Bader_charges_e": {"the_kicked_Si": 1.83, "the_whole_group": -0.38, "mean_of_the_atoms_that_hold_it": {"Si": 1.49}}, "the_slab's_gap_on_these_k_points_eV": 1.6}, "frozen_removal_energy": {"about": "The energy to take the kicked atoms far away with every atom frozen, theirs and the slab's, as single points on the r²SCAN structure. The slab and the free atoms are each neutral, and each the lowest that a few starting spins led to. The other methods start from r²SCAN's electronic states, and only rVV10 has long-range dispersion. Nothing relaxes, so it's more than a desorption energy.", "eV": {"r²SCAN": 3.09, "r²SCAN+rVV10": 3.39, "PBEsol": 3.21, "RPBE": 2.62, "HSE06": 3.05}, "the_methods": "agree that it costs energy", "spread_eV": 0.77, "spread_%_of_r²SCAN's": 25.0, "moments_in_r²SCAN_μB": {"free SiCl₃": 1, "the slab that is left": 1.0}}, "trials_in_r²SCAN": [{"kick_eV": 4.627, "outcome": "the Si turned back", "after_fs": 287, "steps_calculated": 131, "highest_rise_of_the_group's_centre_Å": 3.2, "drift_of_the_total_energy_%_of_the_kick": 0.1}, {"kick_eV": 5.784, "outcome": "SiCl₃(SiH₂) comes clear, but would fall back", "after_fs": 296, "steps_calculated": 141, "highest_rise_of_the_group's_centre_Å": 3.86, "kinetic_energy_along_the_normal_eV": 0.04, "binding_that_remains_eV": 0.04, "spare_eV": 0.0, "gained_by_changes_of_spin_state_eV": 0.04, "drift_of_the_total_energy_%_of_the_kick": 0.1}, {"kick_eV": 6.102, "outcome": "SiCl₃(SiH₂) leaves", "after_fs": 238, "steps_calculated": 117, "highest_rise_of_the_group's_centre_Å": 3.95, "kinetic_energy_along_the_normal_eV": 0.35, "binding_that_remains_eV": 0.11, "spare_eV": 0.24, "gained_by_changes_of_spin_state_eV": 0.04, "drift_of_the_total_energy_%_of_the_kick": 0.2}], "the_slowest_flight_that_left": {"about": "In r²SCAN, after the kick of 6.102 eV. The rise, the kinetic energy and the pull are along the normal, for the centre of mass of the kicked atoms with any ligands that hung on them, less any that have broken away. Their moment is that within the PAW spheres, which hold only part of it.", "columns": ["fs", "rise_Å", "kinetic_energy_eV", "the_cell's_potential_energy_eV", "pull_back_eV_per_Å", "moment_μB"], "rows": [[18.39, 0.54, 5.69, 0.33, 1.37, 0.0], [35.99, 1.02, 4.91, 0.85, 1.75, 0.0], [55.79, 1.52, 3.99, 1.44, 1.91, 0.0], [77.79, 2.02, 3.03, 2.02, 1.96, 0.0], [104.19, 2.52, 2.06, 2.57, 1.91, 0.0], [137.19, 3.01, 1.14, 3.39, 1.81, 0.0], [185.59, 3.51, 0.56, 4.47, -0.03, 0.0]], "hardest_pull_eV_per_Å": 1.98, "at_a_rise_of_Å": 1.88, "as_SiCl₃(SiH₂)_comes_clear": {"angle_from_the_normal_deg": 44, "kinetic_energy_of_its_sideways_motion_eV": 0.32, "kinetic_energy_of_its_rotation_and_vibration_eV": 0.58, "kinetic_energy_of_the_slab_eV": 0.71, "largest_move_of_an_atom_of_the_slab_Å": 1.09}}, "tests_of_the_method": {"The frozen removal energy in r²SCAN on a Γ-centred 3×3 mesh": {"eV": 3.09, "difference_eV": 0.0, "difference_%": 0.0}, "The frozen removal energy in r²SCAN with harder or semicore PAW files at 600 eV": {"eV": 3.09, "difference_eV": 0.0, "difference_%": 0.0}}, "structure": {"about": "In Å, with atoms counted from 0.", "cell": [[11.531, 0.0, 0.0], [-5.766, 9.986, 0.0], [0.0, 0.0, 27.9]], "symbols": ["Si", "Si", "Si", "Si", "Si", "Si", "Si", "Si", "Si", "Si", "Si", "Si", "Si", "Si", "Si", "Si", "Si", "Si", "H", "H", "H", "H", "H", "H", "H", "H", "H", "Si", "Si", "Si", "Si", "Si", "Si", "Si", "Si", "Si", "Si", "Si", "Si", "Si", "Si", "Si", "Si", "Cl", "H", "Cl", "H", "Cl", "H", "H", "Si", "Si", "Si", "Si", "Si", "Si", "Si", "Si", "H", "H", "Cl", "H", "Si", "Si", "Si", "Si", "Si", "Si", "Si", "Si", "Si", "H", "H", "Si", "Si", "Si", "H", "H", "H", "H", "H", "Cl", "H", "Cl"], "positions": [[1.922, 7.767, 3.496], [5.766, 1.11, 3.496], [3.844, 4.438, 3.496], [5.766, 7.767, 3.496], [9.609, 1.11, 3.496], [7.687, 4.438, 3.496], [-1.922, 7.767, 3.496], [1.922, 1.11, 3.496], [0.0, 4.438, 3.496], [0.0, 6.658, 4.28], [3.844, 0.0, 4.28], [1.922, 3.329, 4.28], [3.844, 6.658, 4.28], [7.687, 0.0, 4.28], [5.766, 3.329, 4.28], [-3.844, 6.658, 4.28], [0.0, 0.0, 4.28], [-1.922, 3.329, 4.28], [1.922, 7.767, 2.0], [5.766, 1.11, 2.0], [3.844, 4.438, 2.0], [5.766, 7.767, 2.0], [9.609, 1.11, 2.0], [7.687, 4.438, 2.0], [-1.922, 7.767, 2.0], [1.922, 1.11, 2.0], [0.0, 4.438, 2.0], [3.852, 6.649, 6.642], [7.689, -0.015, 6.61], [-3.836, 6.654, 6.634], [-5.768, 9.988, 6.634], [-1.92, 3.34, 6.642], [0.0, 6.649, 6.64], [1.907, 3.341, 6.639], [1.929, 5.556, 7.457], [5.782, 5.541, 7.435], [3.84, 8.875, 7.416], [-1.92, 5.557, 7.462], [-3.838, 8.877, 7.4], [-0.009, 2.215, 7.438], [0.015, 2.228, 9.797], [1.966, 5.508, 9.828], [5.789, 7.778, 10.493], [3.648, 6.623, 13.933], [-2.645, 7.477, 12.181], [6.059, 3.321, 15.873], [6.707, 5.982, 13.472], [0.36, 7.111, 13.72], [5.793, 7.829, 11.981], [9.018, 5.287, 13.599], [3.887, 8.867, 9.761], [7.677, 4.937, 13.069], [-1.883, 5.588, 9.832], [2.193, 7.763, 13.054], [2.14, 7.674, 10.719], [7.094, 2.953, 14.155], [9.909, 0.918, 10.855], [0.02, 4.436, 10.593], [10.466, 0.571, 12.189], [2.367, 9.139, 13.557], [8.798, 1.932, 14.637], [0.016, 4.393, 12.082], [5.765, 3.332, 6.622], [3.828, 0.013, 6.604], [3.837, 2.226, 7.382], [5.79, 5.555, 9.792], [-3.841, 8.889, 9.74], [3.897, 2.194, 9.714], [3.904, 4.379, 10.547], [-2.135, 7.72, 10.803], [1.973, 1.122, 10.489], [-0.919, 8.548, 10.931], [3.903, 4.33, 12.035], [-0.021, 8.888, 7.345], [7.686, 2.197, 7.356], [7.706, 4.617, 10.741], [-0.065, 8.937, 8.829], [7.677, 2.125, 8.841], [5.112, 1.44, 10.136], [-3.884, 3.158, 10.528], [8.616, 1.598, 11.082], [5.941, 1.714, 13.003], [0.905, 8.451, 10.473], [2.041, 1.118, 12.569]], "held_atoms": [0, 1, 2, 3, 4, 5, 6, 7, 8, 9, 10, 11, 12, 13, 14, 15, 16, 17, 18, 19, 20, 21, 22, 23, 24, 25, 26], "kicked_atoms": [55, 45, 60, 81], "direction_of_the_kick": [0, 0, 1], "moves_of_over_0.2_Å_by_the_end_of_the_trial_at_6.102_eV": {"Si 35": [-0.04, -0.09, 0.23], "Si 37": [-0.07, -0.14, 0.21], "Si 41": [-0.19, 0.01, 0.07], "H 44": [-0.07, -0.07, 0.28], "Cl 45": [0.57, 2.04, 2.46], "H 46": [-0.27, -0.73, 1.72], "H 48": [-0.01, 0.1, 0.18], "H 49": [-0.18, -0.44, 1.77], "Si 51": [-0.19, -0.72, 2.29], "Si 52": [-0.2, -0.32, 0.36], "Si 55": [0.16, 0.54, 3.6], "Si 57": [-0.04, -0.19, 0.16], "H 58": [-0.32, 0.17, 0.02], "Cl 60": [0.33, 1.05, 3.8], "H 61": [0.13, -0.25, 0.15], "Si 65": [-0.11, -0.12, 0.37], "Si 66": [0.07, -0.19, 0.13], "Si 68": [-0.25, -0.03, 0.17], "Si 69": [-0.04, -0.26, 0.28], "H 71": [0.07, -0.44, 0.18], "H 72": [-0.37, -0.14, 0.15], "Si 75": [-0.2, -0.19, 0.48], "H 79": [-0.3, -0.16, 1.03], "H 80": [-0.04, 0.03, -0.45], "Cl 81": [0.11, 0.41, 5.86]}}, "run_times": ["r²SCAN relaxation in VASP (84 atoms): 333 s on 32 vCPUs (AMD EPYC).", "single point in VASP (r²SCAN), 8 runs (77 to 84 atoms): 74 to 586 s each on 32 vCPUs (AMD EPYC, Intel Xeon).", "single points of a free atom or molecule in VASP, in several spin states (r²SCAN), 4 runs (4 to 7 atoms): 51 to 257 s each on 16 vCPUs (AMD EPYC, Intel Xeon).", "a leg of a r²SCAN trajectory in VASP, 5 runs (84 atoms): 823 to 4,555 s each on 32 vCPUs (AMD EPYC, Intel Xeon).", "single points in VASP (r²SCAN, r²SCAN+rVV10, PBEsol, RPBE), 2 runs (80 to 84 atoms): 192 to 319 s each on 32 vCPUs (AMD EPYC, Intel Xeon).", "single points of a free atom or molecule in VASP, in several spin states (r²SCAN, r²SCAN+rVV10, PBEsol, RPBE) (4 atoms): 84 s on 16 vCPUs (Intel Xeon).", "r²SCAN single point in VASP, with Bader's charges by critic2 (84 atoms): 150 s on 32 vCPUs (AMD EPYC).", "single points in VASP (r²SCAN, HSE06), 2 runs (80 to 84 atoms): 802 to 1,107 s each on 32 vCPUs (AMD EPYC, Intel Xeon).", "single points of a free atom or molecule in VASP, in several spin states (r²SCAN, HSE06) (4 atoms): 97 s on 16 vCPUs (Intel Xeon)."]}